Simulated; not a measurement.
{"formula": "BaSnS2", "space_group": "P2_1/c", "property": "the gap in a hybrid made for molecules, with unscreened exchange at long range", "method": {"name": "a long-range corrected hybrid, starting from the crystal as relaxed in r²SCAN+rVV10", "program": "dft", "settings": {"hybrid": "CAM-B3LYP"}, "run_in": "CAM-B3LYP", "as_run": ["The DFT code calculated the crystal as relaxed in r²SCAN+rVV10, with no atom moved, in CAM-B3LYP, which has 19% exact exchange at short range and 65% at long range, with parameters fitted to molecules."], "in_general": "CAM-B3LYP (Yanai et al., 2004) and LC-ωPBE (Vydrov and Scuseria, 2006) lack a crystal's screening. Spin–orbit coupling and zero-point motion are left out. Allowing for those, in our tests CAM-B3LYP's gaps were 1 to 3 eV too wide in semiconductors and main-group oxides, and LC-ωPBE's 4 to 5, reaching 5 and 7 with partly filled d shells. CAM-B3LYP was within about 1 eV in alkali halides and alkaline-earth fluorides. The DFT code gives the levels and the moments. Our own scripts find the band edges, taking levels between the k-mesh's points from a like hybrid of shorter range."}, "notes": ["The DFT code calculated the crystal as relaxed in r²SCAN+rVV10, with no atom moved, in CAM-B3LYP, which has 19% exact exchange at short range and 65% at long range, with parameters fitted to molecules."], "structure": {"cell": {"a": 6.102, "b": 12.155, "c": 6.262, "beta": 97.26}, "sites": [["Ba", "4e", 0.063, 0.1188, 0.2594], ["Sn", "4e", 0.4527, 0.6317, 0.6979], ["S", "4e", 0.1311, 0.125, 0.7669], ["S", "4e", 0.4221, 0.6605, 0.1061]], "relaxed_in": "r²SCAN+rVV10", "starting_structure": "a measured one from the Crystallography Open Database"}, "values": {"band_gap_by_CAM-B3LYP_in_eV": 4.97}, "notes_on_the_results": {"notes": ["Band gap (CAM-B3LYP): 4.97 eV, indirect, from a point near k = (0.46, 0, −0.36) to the zone-boundary point k = (0.5, 0, 0). The least direct gap is 5.13 eV, at the zone-boundary point k = (0.5, 0, 0). r²SCAN+rVV10's own gap is 2.02 eV, and its least direct gap is 2.16 eV. Here k is in the reciprocal axes of the conventional cell."]}, "run_times": {"this_calculation": ["CAM-B3LYP single point (16 atoms, 20 k-points): 1.7 min on 16 vCPUs (AMD EPYC).", "The DFT code, double-range-separated hybrid single point with band energies (16 atoms, 20 k-points, bands at 7 k-points): 2.8 min on 16 vCPUs (AMD EPYC).", "Together these used 72 vCPU-minutes."]}}